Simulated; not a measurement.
{"formula": "Al", "space_group": "Fm-3m", "property": "dilute substitutional solute", "of": {"solute": "Hf"}, "method": {"name": "r²SCAN supercell, relaxed in a fixed cell and corrected for its strain", "program": "dft", "known_error": "In pure non-magnetic metals, plain r²SCAN missed 22 measured heats of solution by 0.13 eV on average and up to 0.5, 32 changes of volume by 0.6 Å³ and up to 3.8, with transition metals' the worst, and 18 bindings with a vacancy by 0.07 eV and up to 0.2, and all three heats at saturation were 0.3 to 0.7 eV too high."}, "notes": ["One atom of Hf took the place of one of Al in a supercell of 48 atoms that repeats every 9.8 Å, and the atoms were relaxed in the fixed cell.", "No site between the atoms was calculated. Each relaxation kept its starting symmetry, so a lower form with less would have been missed. Zero-point motion and the entropy of vibrations are left out."], "caution": "The crystal's structure or ground state is in some doubt; see the notes after the results.", "structure": {"cell": {"a": 3.993}, "sites": [["Al", "4a", 0, 0, 0]], "relaxed_in": "r²SCAN", "starting_structure": "a measured one from the Crystallography Open Database"}, "values": {"replaces": "Al", "heat_of_solution_from_its_element_eV": -0.97, "heat_of_solution_at_saturation_eV": 0.79, "change_of_volume_Å3_per_solute_atom": 7.4, "strongest_binding_with_a_neighbouring_vacancy_eV": -0.24}, "ground_state": {"method": "r²SCAN", "program": "dft", "energy_above_hull_meV_per_atom": 0, "magnetic_order": "none"}, "notes_on_the_results": {"notes": ["Its heat of solution is −0.97 eV, counted from hcp Hf (space group P6_3/mmc), so dissolving it gives off heat. At saturation the heat is 0.79 eV, with a chemical potential, counted from the element at 0 K, of −1.75 eV for Hf, in equilibrium with solid HfAl₃ from the Materials Project. The higher that is, the less dissolves.", "Relaxing moves the nearest atoms: 12 Al by 0.03 Å outwards on average. By the cell's stress and the host's bulk modulus, each atom of Hf would swell the crystal by 7.4 Å³, or 47% of a mean atom's volume. For the fixed cell's strain, 0.01 eV has been taken off its energy there. No moment was put on the solute.", "Its binding energy with a vacancy of Al at 2.82 Å is −0.24 eV, so they repel. There the Hf moves 0.08 Å towards the empty site. That is counted from the solute and the vacancy in cells of their own, with every cell corrected for its strain.", "The remaining notes are on the crystal's structure and ground state.", "Learned potentials relaxed some other structures of this formula and put them higher, and DFT didn't calculate them, so one may still be lower."]}, "run_times": {"this_property": ["Choice of a supercell: 5 s on 16 vCPUs (Intel Xeon).", "r²SCAN single point, 3 runs (1 atom, 10,080 k-points): 21 to 46 s each on 4 vCPUs (Intel Xeon), summing to 1.8 min.", "r²SCAN single point, 3 runs (210 k-points): from 61 s (48 atoms) to 94 s (47 atoms) on 16 vCPUs, summing to 3.7 min.", "r²SCAN relaxation in a fixed cell, 6 runs (3×3×3 k-mesh): from 11 s (48 atoms, 3 steps) to 26 s (47 atoms, 4 steps) on 16 vCPUs, summing to 1.7 min.", "Together these used 95 vCPU-minutes.", "Its runs, timed or not, include those on the perfect crystal, but not any shared ones behind its elements' energies and its competing phases."]}}